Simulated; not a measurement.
{"step": "SiCl3CH3* → SiCl2CH3* + Cl*", "face": "tetragonal MoSi₂(110)", "about": "Part of a network of reactions for the thermal atomic layer deposition of MoSi2 on itself. The slab was cut from the crystal at rev-vdW-DF2's lattice (a = 3.215, c = 7.867 Å), and is 6.8 Å thick, with its lowest 50% of atoms held and Mo and Si outermost. In rev-vdW-DF2 its surface energy is 8% above that of the lowest face that was tried, (112), at chemical potentials midway between those of the film's equilibria with its two neighbouring solids. In rev-vdW-DF2's tests of this slab with Cl, CO and an adatom, a finer k-mesh than the energies' moved an energy of adsorption by up to 0.005 eV (0.2%), a wider cell (where the site was the same) by 0.007 eV (0.3%), and more held layers by 0.04 eV (2.1%), where the percentages are of those energies' mean size. The film is taken to be this form of the crystal, though it may grow in another, or be amorphous.", "method": "Plane-wave PAW DFT in our DFT code. rev-vdW-DF2 made the structures and vibrations, from starts that learned potentials proposed, and r²SCAN+rVV10, optB88-vdW and RPBE are single points on those structures. optB88-vdW is close kin to rev-vdW-DF2, so their agreement shows little, and RPBE has no dispersion, so it binds large fragments too weakly. A star marks what is adsorbed. Each fragment is alone in its cell on a clean face, where a film that grows is crowded and rough. Energies are electronic, with no zero-point energy unless they say so. The slab is Mo28Si56, with its lowest 42 atoms held, in a cell of 1.25 nm² by 25 Å, with a dipole correction. Its k-mesh is 2×2 shifted for structures and 3×3 for energies, which are extrapolated from a Gaussian smearing of 0.2 eV. Each energy had a search for lower electronic states. rev-vdW-DF2's also tested for a magnet, and the other methods have spin only where it found one. Wavenumbers are with the slab held still, so by the reduced mass the stretch of a bond to one of its atoms is too low, by up to about half where that atom is much the lighter. Reactants and products are each at their lowest found, and apart, from runs that aren't among those timed here. For a metal complex that any cycle doses, a whole silane, H2, O2, O3 and N2O, that is only among the forms in which it lands from the gas. Free molecules and solids were relaxed in rev-vdW-DF2 too, in cells and meshes of their own, and each method has one cutoff for them and the slab. Atoms count as bonded within 1.22 times the sum of their covalent radii plus 0.1 Å, and hollows of different stacking aren't told apart.", "search": "The learned potential PET-MAD began 18 scans and 40 guesses with the bonds half made, and refined the lowest. Another learned potential climbed from 32 copies of the lowest tops. DFT tried 4 of the lowest paths, and a lower one may exist. Moves between sites and conformers are taken to be faster than the step. One calculator jumped between all these structures, which is the likely cause of any warning on its trajectory's energy.", "known_errors": ["Against 15 barriers of small molecules on Ru, Rh, Ir and NiAl, derived from measurements (three are those of functionals that match molecular beams, one of them RPBE), the mean absolute error was 0.41 eV (46% of the mean size) in rev-vdW-DF2, 0.50 (55%) in r²SCAN+rVV10, 0.35 (39%) in optB88-vdW and 0.16 (18%) in RPBE. On average rev-vdW-DF2 put the 7 from the gas 0.56 eV (77%) too low, the 5 splittings on the surface 0.29 eV (31%) too low and the 3 recombinations 0.28 eV (22%) too high. In rev-vdW-DF2, 29 differences between them of over 0.2 eV (0.87 on average) were 58% off, and 86% had the right sign. So rev-vdW-DF2 missed our pass mark (0.2 eV and 25%, with differences under 50% off and 85% right in sign). RPBE met it. Trends between faces are barely tested. No measured case had a halogen, a precursor or a large ligand, or was on Mo or a silicide.", "A random 162 steps were searched again on PET-MAD alone, about three times as hard and from another seed. In rev-vdW-DF2 its top was over 0.1 eV lower (about 14% of a typical barrier) in 24, and that much higher in 11. Only 10 of the lower ones were converged saddles that lead to the products, and those were at most 0.5 eV lower.", "As a test of the program alone, VASP made r²SCAN+rVV10 single points on the same structures for 1099 steps of smaller fragments without spin. Its barriers differed from our DFT code's by a mean 0.004 eV (0.6% of their mean size), and by at most 0.03."], "outcome": "The top is a saddle that was converged on DFT's forces, with a negative curvature along its mode. DFT relaxations from its two sides gave the structures before and after it. Those could stop at 0.05 eV/Å, so either may be a shelf and no true minimum.", "top_above_the_reactants_eV": {"rev-vdW-DF2": 0.42, "r²SCAN+rVV10": 0.44, "optB88-vdW": 0.47, "RPBE": 0.48, "range": "0.06 eV, 13% of their mean size (0.05 eV without RPBE)"}, "top_above_the_free_molecule_eV": {"rev-vdW-DF2": -1.29, "r²SCAN+rVV10": -1.12, "optB88-vdW": -1.26, "RPBE": 0.25, "range": "1.54 eV, 157% of their mean size (0.17 eV without RPBE)", "signs": "differ, but only by RPBE's"}, "reaction_energy_eV": {"rev-vdW-DF2": -0.33, "r²SCAN+rVV10": -0.31, "optB88-vdW": -0.31, "RPBE": -0.38, "range": "0.07 eV, 21% of their mean size (0.02 eV without RPBE)", "signs": "agree"}, "rates": {"about": "By transition-state theory, at kT/h over the highest in free energy of the top and the two sides, with no tunnelling, diffusion or count of equivalent paths. Where two fragments meet, a constant is per site, and is to be multiplied by both coverages. The adsorbate's atoms vibrate harmonically on a rigid slab, with imaginary modes and those under 50 cm⁻¹ raised to that, which understates the entropy of what is loosely bound.", "°C": [200, 300, 400], "forward": {"rev-vdW-DF2_zero_point_change_to_the_top_eV": -0.02, "rev-vdW-DF2_prefactor_over_the_top_at_300_°C_per_s": "2.4e+12", "log10_rate_constant_per_s": {"rev-vdW-DF2": [8.1, 8.8, 9.4], "r²SCAN+rVV10": [7.8, 8.6, 9.2], "optB88-vdW": [7.5, 8.4, 9.0], "RPBE": [7.5, 8.3, 8.9], "range": [0.6, 0.5, 0.5], "range_without_RPBE": [0.6, 0.4, 0.4]}}, "backward": {"rev-vdW-DF2_zero_point_change_to_the_top_eV": 0.0, "rev-vdW-DF2_prefactor_over_the_top_at_300_°C_per_s": "1.1e+12", "log10_rate_constant_per_s": {"rev-vdW-DF2": [4.0, 5.4, 6.4], "r²SCAN+rVV10": [4.0, 5.4, 6.4], "optB88-vdW": [3.7, 5.1, 6.2], "RPBE": [2.9, 4.5, 5.6], "range": [1.1, 0.9, 0.8], "range_without_RPBE": [0.3, 0.3, 0.2]}}, "from_the_gas": {"about": "Of an ideal gas that is trapped at every collision, and then either leaves or takes this step, on 15 sites a nm².", "collisions_per_site_and_s_at_10_Pa": [6600.0, 6000.0, 5500.0], "log10_chance_per_collision": {"rev-vdW-DF2": [0.0, 0.0, 0.0], "r²SCAN+rVV10": [0.0, 0.0, 0.0], "optB88-vdW": [0.0, 0.0, 0.0], "RPBE": [-7.5, -6.9, -6.4], "range": [7.5, 6.9, 6.4], "range_without_RPBE": [0.0, 0.0, 0.0]}}}, "in_rev-vdW-DF2": {"apart": {"SiCl3CH3*": "Si to 1 Si; Cl to 1 Mo (×3)", "SiCl2CH3*": "Si to 1 Mo and 1 Si; Cl to 1 Mo (×2)", "Cl*": "Cl to 1 Mo"}, "along_the_path": {"before": {"eV_against_the_top_on_the_structures_mesh": -0.44, "parting_Si5–Cl7_Å": 2.38, "bonded": "Si to 1 Si; Cl to 1 Mo (×3)"}, "top": {"eV_against_the_top_on_the_structures_mesh": 0.0, "parting_Si5–Cl7_Å": 3.73, "bonded": "Si to 1 Mo and 1 Si; Cl to 1 Mo (×2); Cl to 1 Mo and 1 Si"}, "after": {"eV_against_the_top_on_the_structures_mesh": -0.23, "parting_Si5–Cl7_Å": 3.3, "bonded": "Si to 1 Mo and 1 Si; Cl to 1 Mo (×2); Cl to 1 Mo and 1 Si"}}, "at_the_top": {"bonds_to_the_slab_Å": {"Si5–Si(s)": [2.34], "Si5–Mo(s)": [3.05], "Cl6–Mo(s)": [2.63], "Cl7–Si(s)": [2.35], "Cl7–Mo(s)": [2.62], "Cl8–Mo(s)": [2.67]}, "own_bonds_Å": {"C1–H2": 1.1, "C1–H3": 1.1, "C1–H4": 1.1, "C1–Si5": 1.88, "Si5–Cl6": 2.24, "Si5–Cl8": 2.29}, "bader_charge_e": -1.09, "bader_charges_e": {"C1": -0.71, "H2": 0.04, "H3": 0.04, "H4": 0.04, "Si5": 1.5, "Cl6": -0.69, "Cl7": -0.65, "Cl8": -0.67}, "work_function_eV": {"clean": 4.45, "with_it": 4.46}, "d_band_centre_of_the_bonded_atoms_when_clean_eV": -0.11, "largest_move_of_a_slab_atom_Å": 0.14, "wavenumbers_cm-1": "30 62 72 101 111 133 135 154 175 200 217 221 260 269 309 682 750 763 1219 1385 1393 2946 3032 3045", "structure_Å": "C1 0.00 0.00 3.81; H2 1.09 -0.10 3.90; H3 -0.27 1.06 3.91; H4 -0.49 -0.58 4.60; Si5 -0.59 -0.66 2.15; Cl6 -0.25 -2.84 2.52; Cl7 1.71 2.28 2.12; Cl8 -2.84 -0.46 2.50; Si(s) -1.06 -0.87 -0.13; Mo(s) 0.69 1.10 0.02; Mo(s) -0.20 -3.38 -0.06; Si(s) 2.43 3.14 0.06; Mo(s) -3.60 -0.39 -0.06"}}, "doubts": ["Some of these results are doubtful; see the notes after them."], "notes_on_the_results": {"doubts": ["On a rigid slab the saddle has no imaginary mode, so its lowest one is left out of the rates."]}, "run_times": ["a search for a fragment's poses with the learned potential PET-MAD (92 atoms): 570 s on 16 vCPUs (Intel Xeon).", "a search for a step's saddles with the learned potential PET-MAD (92 atoms): 1,516 s on 16 vCPUs (AMD EPYC).", "rev-vdW-DF2 search for a saddle and its ends in our DFT code, with the learned potential PET-MAD choosing the steps, 2 runs (92 atoms): 534 to 4,888 s each on 16 vCPUs (Intel Xeon).", "rev-vdW-DF2 relaxation of a slab in our DFT code (84 atoms): 23 s on 16 vCPUs (AMD EPYC).", "rev-vdW-DF2 single point on a slab in our DFT code, with a search for lower electronic states, 3 runs (84 to 92 atoms): 23 to 408 s each on 16 vCPUs (AMD EPYC, Intel Xeon).", "r²SCAN+rVV10 single point on a slab in our DFT code, with a search for lower electronic states, 2 runs (84 to 92 atoms): 89 to 240 s each on 16 vCPUs (AMD EPYC, Intel Xeon).", "optB88-vdW single point on a slab in our DFT code, with a search for lower electronic states, 2 runs (84 to 92 atoms): 34 to 181 s each on 16 vCPUs (AMD EPYC, Intel Xeon).", "RPBE single point on a slab in our DFT code, with a search for lower electronic states, 2 runs (84 to 92 atoms): 37 to 50 s each on 16 vCPUs (AMD EPYC).", "searches for saddles and their ends with a learned potential, and not DFT (92 atoms): 13 s on one shared H100.", "rev-vdW-DF2 force constants of an adsorbate by finite differences in our DFT code, 2 runs (92 atoms): 590 to 634 s each on 16 vCPUs (Intel Xeon)."]}